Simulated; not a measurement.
{"formula": "Cu10Sn3", "space_group": "P6_3/m", "property": "electric field gradients and quadrupole couplings", "method": {"name": "r²SCAN", "program": "dft", "known_error": "In our tests on 74 crystals, 83 quadrupole couplings of various elements lay typically 10% from the measured ones, and within 25% four times in five, though small ones can be far off."}, "notes": ["Spin–orbit coupling is left out, which can move the gradients at and beside Sn. In our tests it moved some heavy elements' by next to nothing, and Bi's in Bi₂Se₃ by over half.", "The remaining notes are on the crystal's structure and ground state.", "A measured crystal that otherwise matches it is reported with a distortion to a lower symmetry, which the calculated one lacks.", "r²SCAN puts grey tin, the reference for Sn, about 0.1 eV per atom too far below white tin, the metal (against the real difference in Mehl et al., arXiv:2010.07168). So a metal's formation energy can be about 0.1 eV too high for each Sn atom, as our fit to measured intermetallics also finds, with a wide scatter. That changes its energy above the hull only where elemental Sn is a competing phase."], "caution": "Some of these results are doubtful; see the notes after them.", "values": {"sites": null}, "structure": {"cell": {"a": 7.275, "c": 7.866}, "sites": [["Cu", "2b", 0, 0, 0], ["Cu", "2c", "1/3", "2/3", 0.25], ["Cu", "4f", "1/3", "2/3", 0.5768], ["Cu", "12i", 0.0277, 0.3572, 0.0837], ["Sn", "6h", 0.3173, 0.2947, 0.25]], "relaxed_in": "r²SCAN", "starting_structure": "a calculated one from the Materials Project"}, "ground_state": {"method": "r²SCAN", "program": "dft", "energy_above_hull_meV_per_atom": 31, "magnetic_order": "none"}, "notes_on_the_results": {"notes": ["The gradients are for atoms at rest. Vzz is the tensor's principal value of largest size, in 10²¹ V/m², and η its asymmetry. C_Q is the size of eQVzz/h, for ⁶³Cu, which has spin 3/2 and Q = −220 mb (Stone, IAEA, INDC(NDS)-0833, 2021). A site's number counts its element's sites in the structure's order. None is given as a value, since a gradient at Cu didn't settle.", "At Cu1, Vzz = +3.30 along c and η = 0, so ⁶³Cu has C_Q = 17.5 MHz and its NQR line at 8.77 MHz.", "The gradient at Cu2 didn't settle, since its Vzz of about +0.09 changes by 0.11 on a coarser mesh of k-points.", "At Cu3, Vzz = +1.74 along c (towards a neighbouring Cu) and η = 0, so ⁶³Cu has C_Q = 9.26 MHz and its NQR line at 4.63 MHz.", "At Cu4, Vzz = −0.88 at 70° to its shortest bond (to Cu) and η = 0.83, so ⁶³Cu has C_Q = 4.68 MHz and its NQR line at 2.60 MHz. A coarser mesh of k-points changes it by 10%.", "By Löwdin's projections, Cu1's d orbitals hold 9.81 electrons, and dxy + dx²−y² − (dxz + dyz)/2 − dz² is −0.01, with z along the axis of Vzz; Cu3's d orbitals hold 9.80 electrons, and dxy + dx²−y² − (dxz + dyz)/2 − dz² is −0.01, with z along the axis of Vzz; Cu4's d orbitals hold 9.78 electrons, and dxy + dx²−y² − (dxz + dyz)/2 − dz² is −0.01, with z along the axis of Vzz. These counts move charge from anions to cations, so they compare only between sites with like neighbours, and to about 0.03 electron. A positive imbalance makes Vzz more positive, but uneven p orbitals, which aren't counted, often outweigh it.", "Vzz at other sites: Sn +8.64.", "At another element's site that isn't called unsure, a coarser mesh of k-points may change the gradient by up to a quarter, or by 0.04 × 10²¹ V/m² where it is small."]}, "run_times": {"this_property": ["r²SCAN single point with electric field gradients, 2 runs (26 atoms): 26 s (6×6×6 k-mesh) and 30 s (7×7×7 k-mesh) on 16 vCPUs (AMD EPYC).", "r²SCAN single point (26 atoms, 7×7×7 k-mesh): 39 s on 16 vCPUs (AMD EPYC).", "Together these used 25 vCPU-minutes."]}}